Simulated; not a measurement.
{"formula": "PbTe", "space_group": "P6_3/mmc", "property": "Bader charges", "method": {"name": "r²SCAN+rVV10, with Bader's analysis of the density", "program": "our DFT code", "known_error": "In our tests on over 100 crystals, our DFT code's and VASP's mean charges of an element differed by 0.01 e in the median, and by about 0.3 e at most, in perchlorates, where our DFT code's match a calculation with all the electrons."}, "notes": ["A Bader charge is not an oxidation state: in a salt it's usually smaller, and in an alloy it also counts how the atoms share the space.", "Our own script averages the atoms' charges, and gives any maximum of the density on a bond between two like atoms of a non-metal or metalloid to those atoms.", "The values leave out spin–orbit coupling.", "The remaining notes are on the crystal's structure and ground state.", "Without spin–orbit coupling, the gap in r²SCAN+rVV10 of a compound of Pb, Bi or Po can be far wider than the real one, as it is in PbTe and Bi₂Te₃.", "With spin–orbit coupling a gap in r²SCAN+rVV10 is usually too narrow, so it needn't be nearer the real one than the gap without."], "values": {"mean_charges_e": {"Pb": 0.76, "Te": -0.76}, "mean_basin_volumes_Å3": {"Pb": 27.7, "Te": 41.6}}, "structure": {"cell": {"a": 4.503, "c": 7.903}, "sites": [["Pb", "2a", 0, 0, 0], ["Te", "2c", "1/3", "2/3", 0.25]], "relaxed_in": "r²SCAN+rVV10", "starting_structure": "a calculated one from the Materials Project"}, "ground_state": {"method": "r²SCAN+rVV10", "program": "our DFT code", "energy_above_hull_meV_per_atom": 44, "magnetic_order": "none"}, "notes_on_the_results": {"notes": ["The remaining notes are on the crystal's structure and ground state.", "The crystal lies 44 meV per atom above another structure of this formula, a measured one (COD 9011358) in space group Fm-3m."]}, "run_times": {"this_property": ["Our DFT code, r²SCAN+rVV10 single point with Bader charges (4 atoms, 320 k-points): 9 s on 4 vCPUs (AMD EPYC)."]}}